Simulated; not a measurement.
{"title": "SiH₄(g) → SiH₃* + H*, at the two atoms of one dimer (bare Ge and bare Ge) on otherwise H-covered Si(001)-2×1", "sort": "dissociative adsorption", "process": "epitaxy on Si from the vapour, or its doping, pretreatment or contamination", "equation": "SiH₄(g) → SiH₃* + H*", "surface": "H-covered Si(001)-2×1: rows of dimers, eight to a cell. Each dangling bond bears H, except at the reacting site. The site is the two atoms of one dimer (Ge and Ge), which are bare. What it costs to uncover a site isn't counted. In the equation, * marks a group on the surface.", "molecules": ["silane"], "series": [{"series": "dissociative adsorption, as the site's atoms change (reaction: SiH₄(g) → SiH₃* + H*; crystal: Si; face: (001)-2×1; cover of the other sites: H; site: the two atoms of one dimer)", "what_changes": "the site's atoms", "here": "at the two atoms of one dimer (bare Ge and bare Ge)"}, {"series": "dissociative adsorption, as the cover of the other sites changes (reaction: SiH₄(g) → SiH₃* + H*; crystal: Si; face: (001)-2×1; at the two atoms of one dimer (bare Ge and bare Ge))", "what_changes": "the cover of the other sites", "here": "H"}, {"series": "dissociative adsorption, as the reaction changes (crystal: Si; face: (001)-2×1; cover of the other sites: H; at the two atoms of one dimer (bare Ge and bare Ge))", "what_changes": "the reaction", "here": "SiH₄(g) → SiH₃* + H*"}, {"series": "dissociative adsorption, as the face changes (reaction: SiH₄(g) → SiH₃* + H*; crystal: Si; cover of the other sites: H; site's atoms: Ge and Ge)", "what_changes": "the face", "here": "(001)-2×1, at the two atoms of one dimer (bare Ge and bare Ge)"}], "method": {"slab": "The slab has 7 atomic layers, and was built at the bulk's r²SCAN+rVV10 lattice constants. Its lowest two layers are held, as is the underside's ending of H. The top's reconstruction and cover were chosen, and weren't tested against others. For this record DFT relaxed all but the 64 held atoms of the slab's 158 (Ge₂Si₁₁₀H₄₆), in a periodic cell of 15.37 by 15.37 Å at 90° (2.36 nm²) that is 27.5 Å high.", "dft": "Plane-wave PAW DFT in our DFT code, with a cutoff of 510 eV (around which the plane waves fade out), the single k-point (0.25, 0.25), Gaussian smearing of 0.02 eV and a dipole correction. Each gas is one molecule in a box, at the same cutoff. Structures were converged on r²SCAN+rVV10's own forces, to 0.03 eV/Å unless a doubt says otherwise, by our optimiser, in which a learned potential only chooses the next point. Each energy is then a single point with a search for lower electronic states, magnetic ones included. The values in HSE06-D3(BJ), rev-vdW-DF2, RPBE and ωB97M-V are such single points on r²SCAN+rVV10's structures, and not those methods' own minima or saddles. RPBE has no dispersion term, so can put a state that dispersion binds, as it does a large adsorbed molecule, far too high.", "search": "Paths were searched with the potential PET-MAD (PET-MAD-S 1.6, learned from r²SCAN without spin), with D3(BJ) added. From 2 choices of reacting atoms it relaxed 99 poses with the bonds half made, tried to climb from 7 of them to saddles, and drove the bonds from 10 other starts, and found 12 paths, repeats included. 3 of the lowest paths were then tried in DFT. The record gives one that runs downhill from the gas if there is one, and otherwise the lowest, preferring those without side reactions. Each saddle has a negative curvature in DFT, and was followed down on both sides. A lower path, or another reaction altogether, may exist. Any barrier between the gas and the path's start wasn't searched for in DFT.", "clusters": "A value “on a cluster” is the slab's in ωB97M-V, plus the named method's less ωB97M-V's on H16Ge2Si8, which is cut from each structure around the reacting atoms, with H on its 12 cut bonds. A gas is its own cluster. Those runs are our DFT code's, all-electron and scalar-relativistic, with the functionals in x2c-TZVPPall with added diffuse functions, and with no counterpoise correction. CCSD(T) is on restricted Hartree–Fock orbitals, with a frozen core and frozen natural orbitals, in x2c-TZVPPall, and MP2 adds the step to x2c-QZVPPall with diffuse functions, without extrapolating. Whatever the cluster leaves out, such as most of a molecule's binding by dispersion, stays the hybrid's. As a test of the cut, the change from r²SCAN+rVV10 to ωB97M-V in the barrier differs by 0.02 eV between cluster and slab, or 5% of that value.", "zero_point_terms": "They are harmonic, from the vibrations of 11 atoms at and around the reacting bonds, with all the others held. Each is for r²SCAN+rVV10's own states, and needn't suit a method whose value is between others.", "warnings": "The optimiser's points go through the program's interface for dynamics, which can warn of a trajectory's energy whenever the search jumps to an unrelated structure. A real change of electronic state at a given structure shows against its single point, and is then listed as a doubt."}, "known_errors": ["This sort of step missed our check against measurements. Against 3 measured activation energies of hydrides' and HCl's sticking on Si(001) and Ge(001), with zero-point terms added and the lowest of our mechanisms for each, r²SCAN+rVV10 was off by 0.33 eV on average (98% of their mean size), and too low in each. On the same structures the error was 0.26 eV (77%) in HSE06-D3(BJ), 0.21 eV (62%) in rev-vdW-DF2, 0.19 eV (57%) in RPBE. An apparent activation energy of sticking is only a rough measure of the saddle's energy from the gas.", "In 94 random steps of this kind, a second search with two to four times the tries found a path more than 0.1 eV lower, or one with no barrier, in 6, where barriers averaged 1.0 eV. Six slower ones hadn't ended, and neither search can find a mechanism that wasn't among its routes.", "On our structures, mostly of non-metals, VASP's single points repeated 133 of r²SCAN+rVV10's barriers to 0.008 eV on average (1% of their mean size), and 159 reaction energies to 0.012 eV (1%). A finer k-mesh moved such values by under 0.01 eV on average (under 1%), and by 0.17 eV at most.", "Energies are electronic ones, extrapolated to no smearing, with no zero-point, thermal or entropy terms and no spin–orbit coupling. They hold for this slab and coverage, and the slab's size wasn't varied for this case."], "reacting_bonds": {"site_and_mechanism": "SiH₃ goes to a surface Ge atom and H to the other", "bonds_to_form": ["Si159–Ge12", "H160–Ge11"], "bonds_to_break": ["Si159–H160"]}, "outcome": "One saddle was found on the path.", "values": [{"quantity": "barrier", "definition": "The energy of the saddle less that of the path's start.", "eV": {"r²SCAN+rVV10": 0.48, "CCSD(T) on a cluster": 0.63, "HSE06-D3(BJ)": 0.54, "rev-vdW-DF2": 0.61, "RPBE": 0.62, "ωB97M-V": 0.69}, "agreement": "The slab's 4 methods with dispersion span 0.21 eV, or 44% of r²SCAN+rVV10's value.", "zero_point_term_to_add_eV": {"r²SCAN+rVV10": -0.04}}, {"quantity": "saddle's energy from the gas", "definition": "The energy of the saddle less that of the reactants apart. It's negative where the saddle lies below the gas's level.", "eV": {"r²SCAN+rVV10": 0.18, "CCSD(T) on a cluster": 0.33, "HSE06-D3(BJ)": 0.14, "rev-vdW-DF2": 0.33, "RPBE": 0.69, "ωB97M-V": 0.31}, "agreement": "The slab's 4 methods with dispersion agree on the sign, and span 0.19 eV, or 106% of r²SCAN+rVV10's value. RPBE, without dispersion, has the same sign as r²SCAN+rVV10.", "zero_point_term_to_add_eV": {"r²SCAN+rVV10": 0.0}}, {"quantity": "reverse barrier", "definition": "The energy of the saddle less that of the path's end.", "eV": {"r²SCAN+rVV10": 2.0, "CCSD(T) on a cluster": 2.23, "HSE06-D3(BJ)": 2.06, "rev-vdW-DF2": 1.84, "RPBE": 1.83, "ωB97M-V": 2.24}, "agreement": "The slab's 4 methods with dispersion span 0.40 eV, or 20% of r²SCAN+rVV10's value.", "zero_point_term_to_add_eV": {"r²SCAN+rVV10": -0.05}}, {"quantity": "largest rise", "definition": "Each method's own largest rise from one state to a later one, between the reactants and the products, among the states that it calculated. In r²SCAN+rVV10 it's from the path's start to the saddle.", "eV": {"r²SCAN+rVV10": 0.48, "CCSD(T) on a cluster": 0.63, "HSE06-D3(BJ)": 0.54, "rev-vdW-DF2": 0.61, "RPBE": 0.69, "ωB97M-V": 0.69}, "agreement": "The slab's 4 methods with dispersion span 0.21 eV, or 44% of r²SCAN+rVV10's value.", "zero_point_term_to_add_eV": {"r²SCAN+rVV10": -0.04}}, {"quantity": "adsorption energy", "definition": "The energy of the path's start less that of the reactants apart. It's negative where the gas binds, before it reacts. Only places near the reacting sites were searched.", "eV": {"r²SCAN+rVV10": -0.31, "CCSD(T) on a cluster": -0.3, "HSE06-D3(BJ)": -0.4, "rev-vdW-DF2": -0.28, "RPBE": 0.07, "ωB97M-V": -0.37}, "agreement": "The slab's 4 methods with dispersion agree on the sign, and span 0.12 eV, or 39% of r²SCAN+rVV10's value. RPBE, without dispersion, has the opposite sign to r²SCAN+rVV10.", "zero_point_term_to_add_eV": {"r²SCAN+rVV10": 0.03}}, {"quantity": "reaction energy", "definition": "The energy of the path's end less that of the reactants apart. It's negative where the step releases energy. The product is the minimum in which this path ends, and may not be the lowest.", "eV": {"r²SCAN+rVV10": -1.83, "CCSD(T) on a cluster": -1.9, "HSE06-D3(BJ)": -1.92, "rev-vdW-DF2": -1.51, "RPBE": -1.14, "ωB97M-V": -1.92}, "agreement": "The slab's 4 methods with dispersion agree on the sign, and span 0.41 eV, or 22% of r²SCAN+rVV10's value. RPBE, without dispersion, has the same sign as r²SCAN+rVV10.", "zero_point_term_to_add_eV": {"r²SCAN+rVV10": 0.04}}], "rate_constants": {"about": "log₁₀ of rates in s⁻¹ over one saddle at one site, by harmonic transition-state theory. Each takes its method's energies, and r²SCAN+rVV10's quantum vibrations of the atoms that the zero-point terms cover, with those under 50 cm⁻¹ raised to that. The spread is that of the methods with dispersion. It isn't the whole error, since tunnelling, other paths, anharmonic motion and the other atoms' entropy are left out. None is given where a barrier is too low for the theory, or from a molecule that the method binds by under 3kT. They haven't been checked against measurements, and aren't rates of growth or etching.", "tables": [{"of": "From the gas over the saddle. It's for a free site and an ideal gas at 1 Torr, and holds while adsorbed molecules mostly desorb again. None is given where they would mostly fill the site.", "rates": [{"celsius": 400, "log10_per_second": {"r²SCAN+rVV10": 1.5, "CCSD(T) on a cluster": 0.3, "HSE06-D3(BJ)": 1.8, "rev-vdW-DF2": 0.3, "RPBE": -2.4, "ωB97M-V": 0.5}, "spread_in_decades": 1.5}, {"celsius": 600, "log10_per_second": {"r²SCAN+rVV10": 2.0, "CCSD(T) on a cluster": 1.0, "HSE06-D3(BJ)": 2.2, "rev-vdW-DF2": 1.1, "RPBE": -1.0, "ωB97M-V": 1.2}, "spread_in_decades": 1.2}, {"celsius": 800, "log10_per_second": {"r²SCAN+rVV10": 2.3, "CCSD(T) on a cluster": 1.5, "HSE06-D3(BJ)": 2.5, "rev-vdW-DF2": 1.6, "RPBE": -0.2, "ωB97M-V": 1.6}, "spread_in_decades": 1.0}, {"celsius": 1000, "log10_per_second": {"r²SCAN+rVV10": 2.5, "CCSD(T) on a cluster": 1.9, "HSE06-D3(BJ)": 2.7, "rev-vdW-DF2": 1.9, "RPBE": 0.5, "ωB97M-V": 2.0}, "spread_in_decades": 0.8}]}, {"of": "From the path's start over the saddle. The molecule can desorb instead, so this doesn't rank gases by how readily they react.", "rates": [{"celsius": 400, "log10_per_second": {"r²SCAN+rVV10": 8.6, "CCSD(T) on a cluster": 7.5, "HSE06-D3(BJ)": 8.2, "rev-vdW-DF2": 7.7, "RPBE": null, "ωB97M-V": 7.1}, "spread_in_decades": 1.5}, {"celsius": 600, "log10_per_second": {"r²SCAN+rVV10": 9.4, "CCSD(T) on a cluster": 8.5, "HSE06-D3(BJ)": 9.1, "rev-vdW-DF2": 8.7, "RPBE": null, "ωB97M-V": 8.2}, "spread_in_decades": 1.2}, {"celsius": 800, "log10_per_second": {"r²SCAN+rVV10": null, "CCSD(T) on a cluster": null, "HSE06-D3(BJ)": 9.6, "rev-vdW-DF2": null, "RPBE": null, "ωB97M-V": 8.9}}, {"celsius": 1000, "log10_per_second": {"r²SCAN+rVV10": null, "CCSD(T) on a cluster": null, "HSE06-D3(BJ)": 10.0, "rev-vdW-DF2": null, "RPBE": null, "ωB97M-V": 9.4}}]}, {"of": "Backwards from the path's end over the saddle.", "rates": [{"celsius": 400, "log10_per_second": {"r²SCAN+rVV10": -1.9, "CCSD(T) on a cluster": -3.6, "HSE06-D3(BJ)": -2.4, "rev-vdW-DF2": -0.7, "RPBE": -0.7, "ωB97M-V": -3.7}, "spread_in_decades": 3.0}, {"celsius": 600, "log10_per_second": {"r²SCAN+rVV10": 1.4, "CCSD(T) on a cluster": 0.1, "HSE06-D3(BJ)": 1.1, "rev-vdW-DF2": 2.4, "RPBE": 2.4, "ωB97M-V": 0.1}, "spread_in_decades": 2.3}, {"celsius": 800, "log10_per_second": {"r²SCAN+rVV10": 3.6, "CCSD(T) on a cluster": 2.5, "HSE06-D3(BJ)": 3.3, "rev-vdW-DF2": 4.4, "RPBE": 4.4, "ωB97M-V": 2.5}, "spread_in_decades": 1.9}, {"celsius": 1000, "log10_per_second": {"r²SCAN+rVV10": 5.0, "CCSD(T) on a cluster": 4.1, "HSE06-D3(BJ)": 4.8, "rev-vdW-DF2": 5.7, "RPBE": 5.7, "ωB97M-V": 4.1}, "spread_in_decades": 1.6}]}]}, "states": {"about": "All of these are r²SCAN+rVV10's, unless a key names another method. An atom's number is its place in the cell, and a bonded neighbour is any atom within about 1.3 times the sum of the covalent radii, which at a saddle can be a mere contact. Energies count from the surface before the step, with any arriving gas far away. An imaginary wavenumber is from DFT's curvature along a direction that the optimiser's model gave, so its size is a lower limit. Stiff vibrations are the harmonic ones above 1300 cm⁻¹, of the atoms around the reacting bonds alone. Bader's charges are left out where their basins were doubtful, and on a slab with covalent bonds between like atoms, where their signs can mislead. Löwdin's are on another scale, and are too positive by the electrons that their orbitals miss, as their mean shows. A slab's gap and edges are those of the whole thin slab at its k-points, surface states and underside included, so they aren't the material's own. Those points omit Γ, so they can overstate even the slab's gap, and serve only to compare states. Where a molecule has no bound empty level, its LUMO is a state of its box. The dipole is the whole cell's, and is positive where its positive end is on top.", "in_order": [{"state": "the surface before the step", "is": "a minimum", "bonded_neighbours_Å": {"Ge11": "Si23 2.38, Si27 2.38, Ge12 2.48", "Ge12": "Si24 2.47, Si28 2.47, Ge11 2.48"}, "loewdin_charges_e": {"Ge11": 0.19, "Ge12": -0.16, "mean of all atoms": 0.04}, "gap_eV": {"r²SCAN+rVV10": 1.22, "HSE06-D3(BJ)": 1.64}, "band_edges_from_the_vacuum_eV": {"r²SCAN+rVV10": {"highest_filled": -5.28, "lowest_empty": -4.06}, "HSE06-D3(BJ)": {"highest_filled": -5.48, "lowest_empty": -3.83}}, "dipole_e_Å": 0.16}, {"state": "the arriving gas", "is": "a molecule of SiH₄", "lengths_Å": {"Si159–H160": 1.48}, "stiff_vibrations_per_cm": [2237, 2242, 2243, 2244], "bonded_neighbours_Å": {"Si159": "H162 1.48, H161 1.48, H160 1.48, H163 1.48", "H160": "Si159 1.48"}, "loewdin_charges_e": {"Si159": 0.56, "H160": -0.08, "mean of all atoms": 0.05}, "homo_lumo_gap_eV": {"r²SCAN+rVV10": 8.81, "HSE06-D3(BJ)": 9.0}}, {"state": "the path's start", "is": "a minimum", "energy_eV": -0.31, "lengths_Å": {"Si159–Ge12": 3.85, "H160–Ge11": 2.02, "Si159–H160": 1.53}, "stiff_vibrations_per_cm": [1951, 2232, 2266, 2279], "bonded_neighbours_Å": {"Ge11": "Si23 2.39, Si27 2.39, Ge12 2.52", "Ge12": "Si24 2.47, Si28 2.47, Ge11 2.52", "Si159": "H161 1.48, H162 1.48, H163 1.48, H160 1.53", "H160": "Si159 1.53"}, "loewdin_charges_e": {"Ge11": 0.17, "Ge12": -0.2, "Si159": 0.63, "H160": -0.08, "mean of all atoms": 0.04}, "gap_eV": {"r²SCAN+rVV10": 1.58, "HSE06-D3(BJ)": 2.0}, "dipole_e_Å": 0.45}, {"state": "the saddle", "is": "a saddle", "energy_eV": 0.18, "lengths_Å": {"Si159–Ge12": 2.8, "H160–Ge11": 1.67, "Si159–H160": 1.75}, "angles_deg": {"H160–Si159–Ge12": 82, "Si159–H160–Ge11": 118}, "imaginary_wavenumber_per_cm": 236, "stiff_vibrations_per_cm": [1598, 2113, 2202, 2242], "bonded_neighbours_Å": {"Ge11": "H160 1.67, Si23 2.39, Si27 2.39, Si159 2.94, Ge12 2.51", "Ge12": "Si24 2.43, Si28 2.43, Si159 2.80, Ge11 2.51", "Si159": "H162 1.48, H161 1.48, H163 1.50, H160 1.75, Ge12 2.80, Ge11 2.94", "H160": "Ge11 1.67, Si159 1.75"}, "loewdin_charges_e": {"Ge11": 0.11, "Ge12": -0.22, "Si159": 0.61, "H160": -0.05, "mean of all atoms": 0.04}, "gap_eV": {"r²SCAN+rVV10": 1.75, "HSE06-D3(BJ)": 2.15}, "dipole_e_Å": 0.29}, {"state": "the path's end", "is": "a minimum", "energy_eV": -1.83, "lengths_Å": {"Si159–Ge12": 2.37, "H160–Ge11": 1.54, "Si159–H160": 3.96}, "stiff_vibrations_per_cm": [2057, 2204, 2217, 2218], "bonded_neighbours_Å": {"Ge11": "H160 1.54, Si27 2.39, Si23 2.39, Ge12 2.50", "Ge12": "Si159 2.37, Si24 2.40, Si28 2.40, Ge11 2.50", "Si159": "H162 1.48, H163 1.48, H161 1.49, Ge12 2.37", "H160": "Ge11 1.54"}, "loewdin_charges_e": {"Ge11": 0.06, "Ge12": -0.08, "Si159": 0.44, "H160": -0.02, "mean of all atoms": 0.04}, "gap_eV": {"r²SCAN+rVV10": 1.99, "HSE06-D3(BJ)": 2.44}, "dipole_e_Å": 0.22}]}, "structures": {"about": "Positions in Å of the reacting groups and the atoms that hold them, with the vacuum along +z. The slab is periodic in its plane, so two bonded atoms may be printed a cell apart. The minima and saddles are r²SCAN+rVV10's.", "the path's start": "Ge11 8.69 7.69 14.71; Ge12 11.11 7.69 15.40; Si23 7.79 5.70 13.74; Si24 11.43 5.83 13.81; Si27 7.79 9.67 13.74; Si28 11.43 9.55 13.81; Si159 8.11 7.70 17.83; H160 7.58 7.68 16.40; H161 8.91 6.47 18.02; H162 8.91 8.93 17.99; H163 6.89 7.71 18.67", "the saddle": "Ge11 8.54 7.69 14.78; Ge12 11.01 7.69 15.24; Si23 7.78 5.68 13.73; Si24 11.43 5.79 13.79; Si27 7.78 9.69 13.73; Si28 11.43 9.59 13.79; Si159 9.46 7.66 17.57; H160 8.15 7.68 16.40; H161 10.18 6.42 17.92; H162 10.07 8.96 17.91; H163 8.22 7.60 18.42", "the path's end": "Ge11 8.37 7.69 15.02; Ge12 10.86 7.68 15.05; Si23 7.79 5.74 13.76; Si24 11.42 5.74 13.76; Si27 7.79 9.64 13.77; Si28 11.43 9.63 13.77; Si159 11.69 7.62 17.27; H160 7.81 7.69 16.46; H161 13.15 7.35 17.27; H162 11.43 8.91 17.96; H163 11.00 6.53 18.01"}, "run_times": ["relaxations with the learned potential PET-MAD and D3(BJ) (158 atoms): 49 s on 8 vCPUs (AMD EPYC).", "search for the step's paths with the learned potential PET-MAD and D3(BJ) (163 atoms): 1,403 s on 16 vCPUs (Intel Xeon).", "r²SCAN+rVV10 relaxation in our DFT code, with the learned potential PET-MAD choosing the steps, 3 runs (158 to 163 atoms): 65 to 107 s each on 16 vCPUs (AMD EPYC, Intel Xeon).", "r²SCAN+rVV10 single point in our DFT code, with a search for lower electronic states, 6 runs (158 to 163 atoms): 97 to 162 s each on 16 vCPUs (AMD EPYC).", "r²SCAN+rVV10 relaxation of a molecule in our DFT code, with the learned potential PET-MAD choosing the steps (5 atoms): 19 s on 8 vCPUs (AMD EPYC).", "r²SCAN+rVV10 single point of a molecule in our DFT code, with a search for lower electronic states (5 atoms): 20 s on 8 vCPUs (AMD EPYC).", "r²SCAN+rVV10 search for saddles and their ends in our DFT code, with the learned potential PET-MAD choosing the steps (163 atoms): 1,008 s on 16 vCPUs (AMD EPYC).", "rev-vdW-DF2 single point of a molecule in our DFT code, with a search for lower electronic states (5 atoms): 10 s on 8 vCPUs (AMD EPYC).", "RPBE single point of a molecule in our DFT code, with a search for lower electronic states (5 atoms): 6 s on 8 vCPUs (AMD EPYC).", "HSE06-D3(BJ) single point of a molecule in our DFT code, with a search for lower electronic states (5 atoms): 15 s on 8 vCPUs (AMD EPYC).", "ωB97M-V single point of a molecule in our DFT code, with a search for lower electronic states (5 atoms): 37 s on 8 vCPUs (AMD EPYC).", "rev-vdW-DF2 single point in our DFT code, with a search for lower electronic states (158 atoms): 64 s on 16 vCPUs (AMD EPYC).", "RPBE single point in our DFT code, with a search for lower electronic states (158 atoms): 59 s on 16 vCPUs (AMD EPYC).", "HSE06-D3(BJ) single point in our DFT code, with a search for lower electronic states (158 atoms): 24 s on one H200.", "ωB97M-V single point in our DFT code, with a search for lower electronic states (158 atoms): 78 s on one H200.", "rev-vdW-DF2 single points on 3 structures in our DFT code, with a search for lower electronic states (163 atoms): 421 s on 16 vCPUs (Intel Xeon).", "RPBE single points on 3 structures in our DFT code, with a search for lower electronic states (163 atoms): 235 s on 16 vCPUs (AMD EPYC).", "HSE06-D3(BJ) single points on 3 structures in our DFT code, with a search for lower electronic states (163 atoms): 69 s on one H200.", "ωB97M-V single points on 3 structures in our DFT code, with a search for lower electronic states (163 atoms): 233 s on one H200.", "r²SCAN+rVV10 force constants by finite differences in our DFT code, 4 runs (158 to 163 atoms): 391 to 1,389 s each on 16 vCPUs (AMD EPYC, Intel Xeon).", "r²SCAN+rVV10 force constants by finite differences in our DFT code (5 atoms): 48 s on 8 vCPUs (AMD EPYC).", "single points of a molecule or a capped cluster in HSE06-D3(BJ), ωB97M-V, r²SCAN+rVV10, in a triple-zeta basis, in our DFT code, 5 runs (5 to 26 atoms): 3 to 50 s each on 8 vCPUs (AMD EPYC).", "CCSD(T) of a molecule or a capped cluster in a triple-zeta basis, with MP2 in a quadruple-zeta one, in our DFT code, 4 runs (21 to 26 atoms): 73 to 267 s each on 32 vCPUs (AMD EPYC).", "CCSD(T) of a molecule or a capped cluster in a triple-zeta basis, with MP2 in a quadruple-zeta one, in our DFT code (5 atoms): 4 s on 8 vCPUs (AMD EPYC)."]}